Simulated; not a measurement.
{"material": "amorphous Si₈₉Al₁₁ oxynitride with 85% N", "nominal_atomic_percent": {"Al": 4.65, "N": 49.06, "O": 8.66, "Si": 37.63}, "how_its_cells_were_made": "The learned potential PET-MAD-S 1.6 cooled 6 melts of about 103 atoms (starting temperature 3700 to 4200 K) at 81 to 92 K/ps, with its pressure corrected to DFT's, to 45% of their starting temperature, and then to 300 K in a few ps. VASP, in r²SCAN+rVV10 without spin, then relaxed each glass's atoms and volume at 0 K. Springs kept the hot anions from pairing. So fast a quench leaves more disorder than a real glass has, and the composition may really crystallise or unmix.", "cells": 6, "density": {"method": "The volume that VASP's r²SCAN+rVV10 gave after the learned potential's quench.", "known_error": "It was 4% from the measured density (root mean square) in 45 oxide glasses and dense films.", "g_per_cm3": 3.0}, "thermal_conductivity": {"method": "Calculated by the harmonic theory of Allen and Feldman, in r²SCAN+rVV10 without spin, by our plane-wave PAW DFT code. That relaxed each cell's atoms again at its volume, to 0.003 eV/Å, and found its force constants by perturbation theory, at 500 eV and Γ. They were interpolated to 4×4×4 wavevectors, with the long-ranged forces of the Born charges. A mode's diffusivity sums its couplings to the others by the heat flux, and we gave that sum's delta function a Gaussian's standard deviation of 1.7 to 1.8 meV, which is four spacings of the lower half of the modes. The modes have Bose–Einstein statistics, and the structure is frozen at every temperature. Anharmonicity, the long free paths of sound waves, any electrons' heat and a film's interfaces are left out.", "known_error": "It usually reads low, and it failed its check on films. For about 55 bulk oxide glasses at room temperature, it gave a median 0.8 of the measured value, and 0.65 to 1.1 for eight in ten. About a quarter of those were measured as diffusivities, which we multiplied by our own heat capacities. For 19 oxide and nitride films the median was 0.8 too, but that range was 0.5 to 1.6, and it predicted the changes between one laboratory's films no better than assuming none. In–Zn and In–Ga–Zn oxides read 0.45 to 0.75, and no oxide of Hf or Zr could be checked. Other temperatures are nearly unchecked, and the cold values can be much lower still, as Si₃N₄'s was at 100 K.", "numerical_tests": "In tests on three to fourteen oxide cells each, other k-points, a higher cutoff or HSE06 moved the value at 300 K by under 2%. Twice the atoms moved Al₂O₃'s by 2%, and SiO₂'s by −1 ± 8%. VASP's force constants, with our own sum, agreed within 3% in two cells.", "cautions": ["Some of these results are doubtful; see the notes after them."], "at_300_k_w_per_m_k": 1.4, "its_standard_error_over_the_cells": 0.03, "by_cell_at_300_k_w_per_m_k": {"1": 1.3, "2": 1.4, "3": 1.36, "4": 1.44, "5": 1.39, "6": 1.49}, "thermal_diffusivity_at_300_k_mm2_per_s": 0.671, "by_temperature_w_per_m_k": {"100 K": 0.501, "150 K": 0.82, "200 K": 1.07, "250 K": 1.26, "300 K": 1.4, "400 K": 1.59, "500 K": 1.71, "600 K": 1.78}, "notes_on_the_results": {"cautions": ["In every cell, halving or doubling the Gaussian changes the value at 100 K by 13 to 22%."]}}, "minimum_thermal_conductivity": {"method": "Cahill and Pohl's formula, for comparison, with the speeds of sound from Voigt's averages of VASP's r²SCAN+rVV10 elastic constants. For those a learned potential proposed how the ions follow a strain.", "known_error": "For about 75 oxides and nitrides, the value at 300 K was a median 1.0 times the measured one, and 0.7 to 1.6 for eight in ten. Such cells' Young's moduli average about a fifth under the measured ones, so the speeds are probably a tenth low.", "longitudinal_and_transverse_speeds_km_per_s": [9.61, 5.52], "at_300_k_w_per_m_k": 1.6, "at_high_temperature_w_per_m_k": 2.3}, "thermodynamics": {"method": "Our harmonic sums over the same r²SCAN+rVV10 modes of our DFT code, at constant volume.", "known_error": "They weren't checked against measurements. They leave out anharmonicity, expansion, the glass transition and the configurational entropy.", "heat_capacity_j_per_g_k": {"100 K": 0.168, "150 K": 0.32, "200 K": 0.463, "250 K": 0.589, "300 K": 0.695, "400 K": 0.855, "500 K": 0.96, "600 K": 1.03}, "vibrational_entropy_at_300_k_j_per_k_and_mole_of_atoms": 10.4, "zero_point_energy_mev_per_atom": 109.0}, "vibrations": {"method": "Our sums over the same harmonic r²SCAN+rVV10 modes and Allen–Feldman diffusivities of our DFT code, with the cells pooled. A participation ratio is 1 where all atoms share a mode's energy equally.", "known_error": "They weren't checked against measurements. In four cells of various glasses, VASP's wavenumbers agreed within about 5 cm⁻¹ (root mean square). So small a cell describes the lowest band poorly, and overstates a localised mode's participation ratio.", "columns": ["per cent of the modes", "their mean diffusivity in mm²/s", "per cent of the conductivity at 300 K", "their mean participation ratio at Γ", "per cent of the infrared intensity at Γ, by the Born charges of every cell"], "by_wavenumber_per_cm": {"0 to 100": [0.9, 2.909, 6.9, 0.08, 0.1], "100 to 200": [7.3, 1.037, 19.3, 0.46, 0.7], "200 to 300": [11.6, 0.81, 22.2, 0.48, 1.2], "300 to 400": [13.7, 0.727, 21.0, 0.49, 3.1], "400 to 500": [12.0, 0.591, 13.1, 0.48, 6.5], "500 to 600": [8.8, 0.524, 7.1, 0.45, 5.9], "600 to 700": [9.1, 0.391, 4.5, 0.38, 8.2], "700 to 800": [8.9, 0.233, 2.1, 0.3, 15.0], "800 to 900": [8.5, 0.234, 1.5, 0.24, 25.2], "900 to 1000": [7.8, 0.235, 1.1, 0.21, 17.9], "1000 to 1100": [6.5, 0.265, 0.8, 0.19, 10.3], "1100 to 1200": [4.1, 0.209, 0.3, 0.1, 4.8], "1200 to 1300": [0.7, 0.092, 0.0, 0.03, 0.9], "1300 to 1400": [0.1, 0.007, 0.0, 0.02, 0.1]}}, "dielectric_response": {"method": "Perturbation theory in r²SCAN+rVV10 by our DFT code, on a shifted 2×2×2 mesh, with the ions' part from the harmonic modes at Γ. One soft mode can dominate that part in a cell, so these are medians over every cell.", "known_error": "These weren't themselves checked against measurements. In 356 oxide cells both constants were a median 2% above those of a method in VASP, whose static constant erred by about 25% against measured oxides. That one was 1.6 to 1.8 times too high for five of nine films with much La or Zr, and only 0.4 to 0.6 of the four highest measured constants, those of Nb₂O₅, SrTa₂O₆, LaLuO₃ and a bismuth borate.", "electronic_dielectric_constant": 3.91, "static_dielectric_constant": 9.0, "mean_born_charges_e": {"Al": 2.78, "N": -2.43, "O": -2.05, "Si": 3.27}}, "run_times": ["r²SCAN+rVV10 relaxation, perturbation theory with a field and Allen–Feldman sums in our DFT code, 6 runs (99 to 104 atoms): 341 to 432 s each on 16 vCPUs (AMD EPYC)."]}